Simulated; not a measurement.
{"film": "amorphous In–Ga–Zn oxide (In:Ga:Zn = 2:1:2)", "defect": "an oxygen vacancy", "method": "Plane-wave PAW DFT in VASP 6.6.1, with the potentials In_d, Ga_d_GW, Zn, O and H, at 450 eV, in a periodic amorphous cell of about 72 metal atoms, made self-consistent at the one k-point (¼, ¼, ¼). Each run begins with a rough one in PBEsol, which in a charged cell gives a BRMIX warning, as it starts from neutral atoms. Every run is a single point at a structure that r²SCAN relaxed in our DFT code, in a cell that a learned potential had quenched. A defect's structure is a minimum from a search about one site. It needn't be the lowest there, nor its charge the stable one. The cell has one defect for about 100 O, and a uniform background cancels any charge. Its O are matched to the perfect film's by the least movement, which also names any vacant site, and a distance from the defect is from the nearest of that site and its H. r²SCAN and LAK are meta-GGAs, and HSE06 is a screened hybrid. A quadrupole coupling, as NMR sees it, is C_Q = eQV_zz/h, where V_zz is the largest principal value in size of the electric field gradient at the nucleus, with the atoms at rest and no spin. η is that tensor's asymmetry, from 0 to 1, and near 1 the sign of C_Q means little. Q is 2.85783 for ²H, −25.58 for ¹⁷O, 772 for ¹¹⁵In, 107 for ⁷¹Ga and 122 for ⁶⁷Zn, in mb (Pyykkö, Mol. Phys. 116, 1328, 2018), the last good to 8%. The cores are frozen, so their polarisation is left out. The atoms described are any H, any hydroxyl's O, the nearest metal to any H on metal and, where electrons are trapped, the nearby metal or pair of metals whose spheres gain most s electrons in r²SCAN. Beside an H, those must also match the metals that hold the electrons in our DFT code. If that leaves no O or no metal, the most changed one is added, which is that within 4 Å whose 1s level the defect moves most, up or down. In, Ga and Zn count as bonded to O within 2.65, 2.35 and 2.5 Å, and to H within 2.45, 2.2 and 2.25, and H to O within 1.3.", "film's_making": "The film is modelled by 7 cubic, periodic and stoichiometric cells of 161 atoms, with no surface and no hydrogen of their own. A learned potential cooled each from a melt, at 10 K/ps from 1,900 to 700 K, at no pressure. 1 more of this film's cells was dropped for beginning to crystallise. r²SCAN relaxed the cells to zero pressure, though a cube keeps a shear stress of about 1 GPa, and aged them: it put a vacancy (neutral, and +2) or a proton at each O, or a hydride beside each metal atom, relaxed, undid that and relaxed again, and kept any form that was over 0.04 eV lower with no O–O or metal–metal bond. A wider search can still find lower ones. A sputtered or ALD film isn't made so, and its structure may differ.", "known_errors": "Against PySCF's r²SCAN with all electrons in 11 small molecules, the gradients at In, Ga and Zn were on average 10 to 12% too small with the usual potentials, and 2 to 4% with semicore ones, which free the next s and p shells. With either they were about 4% too small at O, and 3% too large at H. In four cells of amorphous InGaZnO₄, semicore potentials raised In's by 10%, Ga's by 9% and Zn's by 4%. No value here is corrected for that. In five defects' cells with the usual potentials, a cutoff of 600 eV or four k-points moved an element's in r²SCAN by under 1% on average. No larger cell was tried, and no second code has repeated a film.", "lab_check": "Against seven measured couplings of Zn, Ga and O in crystalline oxides and hydroxides, r²SCAN's median miss was 20%, which misses our bar of 15%, LAK's 20% and HSE06's 18%. r²SCAN's were 20 to 26% too small at three Ga, 43% at the one Zn, and up to 17% too large at three O. With semicore potentials, which we tried afterwards, its median miss was 18%. We found none at In or H, or in a film.", "series": "Quadrupole couplings: oxygen vacancies in amorphous In–Ga–Zn oxide (In:Ga:Zn = 2:1:2)", "cell": {"name": "cell 5, site 126", "atoms_with_no_defect": "In28 Ga14 Zn28 O91", "side_Å": 12.76, "film's_density_g/cm³": 6.03}, "charge": "+2", "metals_about_the_vacant_site_in_the_perfect_film": "In2Ga", "atoms_within_4_Å_of_the_defect_or_described_below,_by_their_numbers_in_this_cell,_xyz_in_Å": "the vacant site: 0.00 0.00 0.00; O 79: 0.88 -0.86 -0.63; Ga 38: 0.16 -1.83 0.76; O 126: -1.34 -1.15 1.57; In 20: 1.37 1.41 1.37; In 7: -0.06 -0.40 -2.41; O 132: 0.63 2.71 0.01; O 118: -1.14 1.79 2.15; O 139: 1.28 1.32 -2.48; Zn 68: 2.92 -0.88 -0.65; O 85: 1.61 -2.01 1.88; Ga 30: -2.98 -1.05 0.77; O 73: 3.20 0.47 0.78; O 150: 0.79 0.32 3.22; Zn 45: -1.27 0.07 3.14; O 133: -3.31 0.68 0.14; O 147: -0.34 -3.42 0.05; O 91: -1.61 0.77 -3.12; Zn 53: -3.00 1.00 -1.81; Ga 31: 1.60 2.88 -1.57; Zn 52: -2.73 2.34 1.09; O 111: -1.21 -2.26 -2.82", "nuclei": [{"nucleus": "¹⁷O of atom 79", "is": "the most changed O within 4 Å", "neighbours_(and_how_many_O_each_metal_has)": "Ga at 1.85 Å (4 O), Zn at 2.04 Å (4 O), In at 2.07 Å (5 O)", "from_the_defect_Å": 1.38, "in_the_perfect_film": "Zn at 2.01 Å (4 O), Ga at 2.17 Å (5 O), In at 2.18 Å (6 O), In at 2.27 Å (6 O)", "moved_from_there_Å": 1.29, "in_the_perfect_film_in_r²SCAN": {"C_Q_MHz": -1.96, "η": 0.91}, "C_Q_MHz": {"r²SCAN": 4.23, "LAK": 3.9, "HSE06": 4.45}, "η": {"r²SCAN": 0.5, "LAK": 0.47, "HSE06": 0.54}}, {"nucleus": "¹¹⁵In of atom 20", "is": "the most changed metal within 4 Å", "neighbours": "O at 2.02, 2.11, 2.14 and 2.23 Å; nearest metal Ga at 2.95 Å", "from_the_defect_Å": 2.4, "in_the_perfect_film": "O at 2.05, 2.13, 2.22, 2.22 and 2.29 Å; nearest metal Ga at 3.05 Å", "moved_from_there_Å": 0.28, "in_the_perfect_film_in_r²SCAN": {"C_Q_MHz": 225, "η": 0.17}, "C_Q_MHz": {"r²SCAN": -307, "LAK": -302, "HSE06": -327}, "η": {"r²SCAN": 0.44, "LAK": 0.44, "HSE06": 0.46}}], "other_atoms_within_4_Å": {"columns": "the atom (and its neighbours), its distance from the defect in Å, C_Q in MHz in the perfect film in r²SCAN, the same here in r²SCAN, LAK and HSE06, and η here in r²SCAN", "rows": ["Ga 38 (4 O, was 5 O) 1.99 -17.7 6.6 6.6 6.9 0.78", "O 126 (Ga2Zn) 2.36 -4.53 5.18 4.74 5.42 0.84", "In 7 (5 O, was 6 O) 2.44 -200 -254 -251 -269 0.40", "O 132 (InGaZn) 2.79 5.57 5.47 4.93 5.76 0.58", "O 118 (GaZn2) 3.02 2.19 1.60 1.47 1.70 0.54", "O 139 (In2Ga) 3.09 4.86 5.09 4.73 5.36 0.47", "Zn 68 (4 O) 3.12 16.1 16.6 16.8 16.8 0.45", "O 85 (InGa2) 3.19 5.03 5.03 4.70 5.26 0.56", "Ga 30 (4 O) 3.25 19.0 14.5 14.4 15.0 0.29", "O 73 (InZn3) 3.33 -1.38 -2.27 -2.19 -2.39 0.09", "O 150 (InGa2Zn) 3.33 1.27 1.26 1.18 1.35 0.33", "Zn 45 (4 O) 3.38 20.5 -22.5 -22.7 -23.7 0.53", "O 133 (InGaZn2) 3.38 2.88 2.97 2.82 3.09 0.64", "O 147 (InGa2) 3.43 5.43 5.13 4.80 5.32 0.27", "O 91 (InGaZn) 3.60 5.52 5.76 5.32 6.04 0.74", "Zn 53 (4 O) 3.65 -15.7 15.9 16.1 16.4 0.64", "Ga 31 (4 O) 3.65 -5.8 7.4 7.4 7.7 0.94", "Zn 52 (4 O) 3.76 26.3 25.5 26.0 25.6 0.26", "O 111 (InGa2) 3.81 5.31 5.70 5.30 5.95 0.40"]}, "run_times": ["r²SCAN ground state, with core levels and field gradients, in VASP, 2 runs (160 to 161 atoms): 564 to 582 s each on 16 vCPUs (AMD EPYC, Intel Xeon).", "LAK ground state, with core levels and field gradients, in VASP (160 atoms): 772 s on 16 vCPUs (AMD EPYC).", "HSE06 ground state, with core levels and field gradients, in VASP (160 atoms): 2,944 s on 16 vCPUs (AMD EPYC)."]}